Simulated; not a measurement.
{"formula": "FeGa4Al", "space_group": "I4/mcm", "property": "surface energy and work function", "of": {"face": "(1 0 1)", "termination": "half a plane of Ga2Al, with Ga at 1.02 Å, Fe at 1.28 Å, Ga at 1.54 Å, Ga2Al at 2.60 Å and Ga at 3.65 Å beneath it as cut"}, "method": {"name": "r²SCAN on a slab", "program": "dft", "known_error": "In our r²SCAN tests on four faces of Fe and Ni, work functions were 0.25 to 1.0 eV too low, and Fe's mean surface energy matched measurement; other magnets' are untested."}, "notes": ["The slab was started in the crystal's magnetic order, and no other was tried at the face.", "The surface stress is rough: in our test on one face of a metal, it went from 0.8 to 1.9 N/m with the mesh and the thickness.", "The moments are sizes, for each element's outermost atoms, however deep those lie. Each is within a sphere whose radius is about 0.4 of its atom's shortest bond, so a change in that bond at the face changes the value by that alone.", "The cut leaves half of one plane on each side, and a face that ends in a whole plane can have very different values.", "The cut breaks 22.2 Ga–Ga (2.64 to 2.80 Å), 11.1 Fe–Ga (2.59 Å), 11.1 Ga–Al (2.76 Å) and 2.8 Fe–Al (2.40 Å) bonds per nm², for the two new faces together.", "The slab is bare and stoichiometric. A learned potential (PET-OMat) chose its cut and starting positions, from which r²SCAN relaxed it. A reconstruction may have been missed, and no other thickness was tried.", "The remaining notes are on the crystal's structure and ground state.", "r²SCAN puts the magnetic metals Cr, Fe and Co too low in energy beside many of their compounds, so one that has been made can seem unstable, most of all where that element is among its competing phases.", "r²SCAN can give a metal moments that are too large, or that the real one lacks, and can choose the wrong order."], "values": {"surface_energy_J_per_m2": 1.1, "work_function_eV": 4.37, "tensile_surface_stress_averaged_over_directions_N_per_m": 0.6, "outer_atoms_move_out_from_slab_middle_A": {"Ga": {"least": -0.36, "greatest": -0.26}, "Al": -0.1}, "moment_within_spheres_of_topmost_atoms_μB": {"Fe": 2.28}, "their_moment_within_spheres_in_the_crystal_μB": {"Fe": 1.74}}, "structure": {"cell": {"a": 6.287, "c": 9.59}, "sites": [["Fe", "4a", 0, 0, 0.25], ["Ga", "16l", 0.1541, 0.6541, 0.1446], ["Al", "4c", 0, 0, 0]], "relaxed_in": "r²SCAN", "starting_structure": "a calculated one from the Alexandria database", "slab": {"atoms": 48, "thickness_A": 10.5, "surface_cell": {"a": 6.54, "b": 11.04, "gamma": 92.6}}}, "ground_state": {"method": "r²SCAN", "program": "dft", "energy_above_hull_meV_per_atom": 49, "magnetic_order": "ferromagnetic"}, "notes_on_the_results": {"notes": ["Relaxing forms new Ga–Ga bonds of 2.57 Å in place of severed ones.", "Another cut of this face gives 1.11 J/m²."]}, "run_times": {"this_property": ["The learned potential PET-OMat, first guess at the structure, which DFT may not use (12 atoms): 8 s on 4 vCPUs (Intel Xeon).", "The learned potential PET-OMat, screening and relaxations of candidate slabs, 3 runs (at most 96 atoms): from 92 s (1 face) to 6.4 min (12 faces) on 16 vCPUs (AMD EPYC), summing to 11 min.", "r²SCAN relaxation in a fixed cell, 5 runs (spin-polarised, cell with vacuum): from 75 s (36 atoms, 36 k-points, 5 steps) to 14 min (72 atoms, 18 k-points, 16 steps) on 16 vCPUs (AMD EPYC), summing to 27 min.", "r²SCAN single point, 10 runs (spin-polarised): from 55 s (12 atoms, 1,134 k-points) to 7.0 min (72 atoms, 45 k-points, cell with vacuum) on 16 vCPUs (AMD EPYC), summing to 31 min.", "Together these used 18 vCPU-hours.", "These runs were for 5 cuts of its faces together."]}}